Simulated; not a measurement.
{"formula": "MgAl2C2", "space_group": "P-3m1", "property": "spin–orbit splittings at the band edges", "method": {"name": "r²SCAN with spin–orbit coupling", "program": "dft", "known_error": "In our tests on 11 semiconductors with no atom heavier than tellurium, r²SCAN's split-off energies were typically 5% under the measured ones (in Carrier and Wei, arXiv:cond-mat/0403409), while its gaps are usually too narrow, and its spin splittings have had only one test against measurement (Sakano et al., arXiv:1205.3005)."}, "notes": ["The bands, and so the gap, were made self-consistent with spin–orbit coupling, with no atom moved.", "The crystal has an inversion, which with time reversal keeps every level twofold, so no band's spins are split.", "Coordinates of k are in the reciprocal axes of the conventional cell.", "The remaining notes are on the crystal's structure and ground state.", "The gap in r²SCAN is typically 20 to 30% too narrow, by our tests."], "values": {"r²SCAN_gap_without_the_coupling_eV": 2.12, "r²SCAN_gap_with_the_coupling_eV": 2.12, "valence_top_at": "near k = (0.08, 0.08, 0)", "conduction_bottom_at": "near k = (0, 0.47, 0.34)", "valence_spin_splitting_meV": 0, "valence_spin_splitting_coefficient_α_eV_Å": 0, "conduction_spin_splitting_meV": 0, "conduction_spin_splitting_coefficient_α_eV_Å": 0}, "structure": {"cell": {"a": 3.373, "c": 5.784}, "sites": [["Mg", "1a", 0, 0, 0], ["Al", "2d", "1/3", "2/3", 0.3505], ["C", "2d", "1/3", "2/3", 0.7296]], "relaxed_in": "r²SCAN", "starting_structure": "a measured one from the Crystallography Open Database"}, "ground_state": {"method": "r²SCAN", "program": "dft", "energy_above_hull_meV_per_atom": 0, "magnetic_order": "none"}, "notes_on_the_results": {"notes": ["Without the coupling, neither edge is a threefold level that lies clear of the other bands, so no split-off energy is given."]}, "run_times": {"this_property": ["r²SCAN+SOC single point with band energies (5 atoms, 196 k-points, with a search for the band edges): 28 s on 4 vCPUs (Intel Xeon)."]}}